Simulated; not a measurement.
{"formula": "CaMg14Ti", "space_group": "P-6m2", "property": "orbital make-up of the electronic states", "method": {"name": "r²SCAN, with Löwdin's projections of the states", "program": "our DFT code", "known_error": "In our tests on 61 crystals, our DFT code and VASP agreed within 0.05 eV on a centre and 1 point on a share nine times in ten, but another choice of orbitals often changes a share by 10 to 60% of itself, and typically moves a centre by 0.1 eV, or by 0.3 for an early metal's d and 0.7 for a metal's p."}, "notes": ["Our DFT code projects the states on free atoms' orbitals, made orthogonal by Löwdin's method, and our own script averages over energy, so counts and shares are approximate.", "A shell's centre is the mean energy of the middle 80% of its filled states, over all its element's atoms, and its marks are the means around their 10% and 90% points. Its count includes its share of the bonds, so a formally empty shell has one too.", "Energies are from the Fermi level, and states are counted down to −17 eV. A shell may have gaps between its marks, so its centre is a mean and needn't be a level. Weight in a distant band can pull a mark far out, and the centre too.", "Densities of states are of both spins, and are converged to about 5%, except beside narrow peaks and in dips. Those at the Fermi level are averaged over about 0.1 eV, so beside a steep edge they take in its tail.", "The empty d shell of Ca is projected on for the shares, and not for the counts.", "The d shell of Ca is wide enough to take in part of the neighbours' states, so its weight at the Fermi level can be too high.", "The remaining notes are on the crystal's structure and ground state.", "r²SCAN can give a metal moments that are too large, or that the real one lacks, and can choose the wrong order."], "caution": "Some of these results are doubtful; see the notes after them.", "values": {"filled_shells": {"Ti 3d": {"electrons_per_atom": 3.3, "centre_eV": -0.79, "lower_mark_eV": -2.3, "upper_mark_eV": -0.1}}, "states_at_the_fermi_level_per_eV_per_atom": 0.52, "mean_states_per_eV_per_atom_in_ranges_from_the_fermi_level": {"−1.5 to 0 eV": 0.52, "−0.3 to 0 eV": 0.56, "0 to 0.3 eV": 0.46, "0 to 1.5 eV": 0.53}, "shares_at_the_fermi_level_percent": {"Ti 3d": 26, "Ca 3d": 11, "the rest": 63}, "states_at_the_fermi_level_per_eV_per_atom_of_its_element": {"Ca 3d": 0.89, "Ti 3d": 2.21}}, "structure": {"cell": {"a": 6.481, "c": 10.258}, "sites": [["Ca", "1a", 0, 0, 0], ["Mg", "2h", "1/3", "2/3", 0.2441], ["Mg", "3j", 0.5047, 0.4953, 0], ["Mg", "3k", 0.4994, 0.5006, 0.5], ["Mg", "6n", 0.8341, 0.1659, 0.2618], ["Ti", "1b", 0, 0, 0.5]], "relaxed_in": "r²SCAN", "starting_structure": "a calculated one from the Alexandria database"}, "ground_state": {"method": "r²SCAN", "program": "our DFT code", "energy_above_hull_meV_per_atom": 82, "magnetic_order": "antiferromagnetic"}, "notes_on_the_results": {"notes": ["Within 1.5 eV of the Fermi level the density of states, per eV and atom and averaged over about 0.1 eV, is highest (0.59) at the upper end of that range. Within 1.5 eV of the Fermi level it is lowest (0.42) at the lower end of that range.", "The rest of the states lies in shells that aren't named, such as most elements' outer s, or in no orbital, as between the atoms. At the Fermi level it is so large that the named shells are a poor description. Most metals' empty p shells aren't projected on, so their neighbours' counts and shares take in part of that weight.", "The remaining notes are on the crystal's structure and ground state.", "Learned potentials relaxed some other structures of this formula and put them higher, and DFT didn't calculate them, so one may still be lower.", "A non-collinear magnetic order, of which none was calculated, is likely to be lower.", "In its magnetic order, a distortion strains the crystal by up to 0.6% and shifts atoms by up to 0.04 Å, which is averaged out in the structure that is given."]}, "run_times": {"this_property": ["Our DFT code, r²SCAN single point with density of states, 2 runs (32 atoms, 6×6×6 k-mesh, 11×11×11 k-mesh for the density of states, spin-polarised): 6.5 to 12 min each on 16 vCPUs.", "Of these, the runs added for the analysis of the shells (methods run: r²SCAN) used 1.7 vCPU-hours.", "Of these, the runs added for the analysis of the Fermi level (methods run: r²SCAN) used 3.1 vCPU-hours.", "A calculation may also rest on runs that weren't added for it."]}}